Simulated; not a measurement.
{"formula": "Ho5Ir2O12", "space_group": "C2/m", "property": "band gap", "method": {"name": "HSE06, without phonons or spin–orbit coupling", "program": "our DFT code", "known_error": "In our one test on a magnet of a 4d or 5d metal HSE06's gap was about 2 eV wider than the measured one, and in 44 magnetic insulators of 3d metals it missed by 0.7 eV on average."}, "notes": ["Real 4f levels can lie within the gap, and absorb light below it.", "HSE06 with spin–orbit coupling isn't set up here for magnets.", "Spin–orbit coupling, which is left out, may change this gap.", "An atomic sphere holds only a third to three quarters of a 4d or 5d ion's spin.", "Coordinates of k are in the reciprocal axes of the conventional cell.", "The remaining notes are on the crystal's structure and ground state.", "Ho is calculated as trivalent, with its 4f electrons held in the core, so their moment and levels are left out. Its PAW file is pslibrary's, regenerated with an added f projector that was set by agreement with VASP.", "Without a U, r²SCAN can turn an insulating oxide or halide with moments into a metal.", "The ground state's values with spin–orbit coupling are our DFT code's without it, plus the changes that VASP finds in r²SCAN, since our DFT code can't add it with our PAW files that hold 4f electrons in the core.", "The magnetic orders were compared without spin–orbit coupling, which is strong on Ir, and can change which is lowest.", "r²SCAN can give a metal moments that are too large, or that the real one lacks, and can choose the wrong order."], "caution": "Some of these results are doubtful; see the notes after them.", "values": {"band_gap_eV": 0.23, "gap_type": "direct", "valence_top_at": "zone-boundary point k = (0.5, 0.5, 0)", "conduction_bottom_at": "zone-boundary point k = (0.5, 0.5, 0)", "least_direct_gap_eV": 0.23, "band_gap_with_spin_orbit_eV": null, "sizes_of_the_largest_moments_within_atomic_spheres_μB": {"Ir": 0.69, "O": 0.15}}, "structure": {"cell": {"a": 12.223, "b": 5.903, "c": 7.159, "beta": 107.15}, "sites": [["Ho", "2a", 0, 0, 0], ["Ho", "4i", 0.3006, 0, 0.1386], ["Ho", "4i", 0.3084, 0, 0.6712], ["Ir", "4h", 0, 0.2472, 0.5], ["O", "4i", 0.0002, 0, 0.3168], ["O", "4i", 0.5002, 0, 0.6901], ["O", "8j", 0.1522, 0.2495, 0.0732], ["O", "8j", 0.1663, 0.2645, 0.585]], "relaxed_in": "r²SCAN", "starting_structure": "a calculated one from the Alexandria database"}, "ground_state": {"method": "r²SCAN", "program": "our DFT code", "energy_above_hull_meV_per_atom": 13, "band_gap_eV": 0.0, "band_gap_with_spin_orbit_eV": 0.0, "magnetic_order_without_4f_moments": "ferromagnetic", "kind_of_order_is_decided_in_this_method": false}, "notes_on_the_results": {"notes": ["Both edges belong to the minority spin.", "HSE06 can hold up moments and open a false gap in a compound of a 4d or 5d metal that is really a metal, as many ruthenates and molybdates are.", "The remaining notes are on the crystal's structure and ground state.", "The magnetic order is undecided, since the lowest states are too close to rank with confidence.", "Spin–orbit coupling takes the ground state's density of states at the Fermi level from 0.24 to 0.08 per eV per atom."]}, "run_times": {"this_property": ["Our DFT code, HSE06 single point with band energies, 5 runs (19 atoms, 60 k-points, spin-polarised): from 7.7 min (bands at 9 k-points) to 33 min (bands at 15 k-points) on 16 vCPUs, summing to 86 min.", "Our DFT code, PBEsol+U single point, 4 runs (19 atoms, 15 k-points, spin-polarised): 12 to 82 s each on 4 vCPUs, summing to 2.4 min.", "Our DFT code, PBEsol+U search for the lowest filling of the orbitals (19 atoms, 15 k-points, spin-polarised, light settings): 7.1 min on 4 vCPUs (Intel Xeon 6975P-C).", "Together these used 24 vCPU-hours."]}}